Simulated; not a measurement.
{"formula": "K2EuNb5O15", "space_group": "Pbam", "property": "band gap and magnetic moments under pressure", "method": {"name": "r²SCAN, from cells of slightly less and more volume with the shape and atoms relaxed, at 0 K", "program": "dft", "known_error": "In our tests of r²SCAN on nine mostly stiff crystals without moments, the gap's dE/d ln V was on average 1.0 eV from the measured one and its dE/dP 7 meV per GPa, though a soft crystal's error per GPa can be many times that, and those tests say nothing of a magnet's slopes."}, "notes": ["The remaining notes are on the crystal's structure and ground state.", "r²SCAN puts Eu's filled 4f levels too high, which narrows the gap of a compound of divalent Eu or closes it, and its volume can be 5% too small. It also binds trivalent Eu too weakly, by about 0.6 eV for each Eu atom beyond its usual error, in our test against measurement.", "Beside the open 4f shell of trivalent Ce, Eu or Yb, the gap in r²SCAN usually opens at the 4f levels, and was 4 to 8 times too narrow in our tests on five oxides.", "r²SCAN can choose the wrong magnetic order, or give one to a crystal that really has none."], "caution": "The crystal's structure or ground state is in some doubt; see the notes after the results.", "structure": {"cell": {"a": 12.525, "b": 12.668, "c": 3.901}, "sites": [["K", "4g", 0.1652, 0.3228, 0], ["Eu", "2a", 0, 0, 0], ["Nb", "2d", 0, 0.5, 0.5], ["Nb", "4h", 0.0723, 0.7891, 0.5], ["Nb", "4h", 0.2154, 0.0785, 0.5], ["O", "2c", 0, 0.5, 0], ["O", "4g", 0.0837, 0.8129, 0], ["O", "4g", 0.1899, 0.0737, 0], ["O", "4h", 0.0045, 0.6547, 0.5], ["O", "4h", 0.0691, 0.1528, 0.5], ["O", "4h", 0.1128, 0.9499, 0.5], ["O", "4h", 0.1604, 0.4936, 0.5], ["O", "4h", 0.2151, 0.7145, 0.5]], "relaxed_in": "r²SCAN", "starting_structure": "a calculated one from the Materials Project"}, "values": {"gap_slope_with_pressure_meV_per_GPa": 6.9, "gap_slope_with_log_volume_eV": -1.1, "least_direct_gap_slope_with_log_volume_eV": -1.0, "log_moment_slope_with_log_volume": 0.24, "hydrostatic_bulk_modulus_GPa": 159}, "ground_state": {"method": "r²SCAN", "program": "dft", "energy_above_hull_meV_per_atom": 4, "band_gap_eV": 0.46, "magnetic_order": "ferromagnetic", "kind_of_order_is_decided_in_this_method": false}, "notes_on_the_results": {"notes": ["With 2% less and more volume (steps of 0.02 in ln V), and the shape and atoms relaxed, in the same magnetic order, the pressure changes by +3.30 and −3.04 GPa, which is a bulk modulus of 159 GPa. Each 1% of volume changes a by 0.40%, b by 0.36% and c by 0.24%.", "The r²SCAN gap changes by +25 meV when squeezed and by −19 meV when stretched, so dE/d ln V is −1.10 eV and dE/dP is 6.9 meV per GPa.", "The least direct gap changes by +23 meV when squeezed and by −18 meV when stretched, so its dE/d ln V is −1.00 eV and its dE/dP is 6.3 meV per GPa.", "The integral of the spin density's size, which is 0.28 μB per atom, changes by −0.46% when squeezed and by +0.49% when stretched, so d ln m/d ln V is 0.24. The net moment doesn't change.", "The remaining notes are on the crystal's structure and ground state.", "The crystal's relaxation began in space group P4/mbm with 46 atoms in the primitive cell, and didn't keep that symmetry.", "Its Eu has a moment of about 6 μB, which marks it as trivalent, or nearly so. The real trivalent ion has no moment in its ground state, since its orbital moment, which is left out here, cancels its spin. r²SCAN also puts its one empty majority-spin 4f level at or just above the Fermi level, which closes any real gap or makes it far too narrow.", "The magnetic order is undecided, since no other order was obtained on this structure."]}, "run_times": {"this_property": ["r²SCAN relaxation in a fixed cell, 8 runs (46 atoms, 90 k-points, spin-polarised): from 89 s (5 steps) to 3.5 min (7 steps) on 16 vCPUs (AMD EPYC), summing to 20 min.", "r²SCAN single point with band energies, 3 runs (46 atoms, 90 k-points, bands at 18 k-points, spin-polarised): 47 to 52 s each on 16 vCPUs (AMD EPYC), summing to 2.5 min.", "Together these used 6.1 vCPU-hours."]}}